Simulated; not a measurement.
{"formula": "BaSrAuSi3", "space_group": "Fmmm", "property": "relaxed structure and formation energy", "method": {"name": "r²SCAN", "program": "our DFT code", "known_error": "On alloys and other crystals with few anions or none in our tests, it missed measured formation enthalpies by 0.05 eV per atom and volumes by 1.5% on average. Its competing phases and elements may have used any of our builds. Put on one zero, their energies agreed within 0.13 meV per atom in nine of ten, but about one magnetic run in fifty ended in another state."}, "notes": ["A learned potential took the relaxation's first steps, and DFT finished it. No distortion of lower symmetry was looked for, except any that an order of spins or orbitals brings, so the crystal may be unstable against one.", "The values with spin–orbit coupling rest on a further run, with no atom moved. All the others leave it out. In our tests on six compounds, our DFT code and VASP differed by 0.01 eV per atom on average in the coupling's effect on the formation energy.", "The hull is built from a list of measured and predicted phases of these elements, in the same method. Most of those were relaxed by a learned potential and then loosely by DFT, which in a few left the potential's cell as it was.", "In our tests the cohesive energies of 22 transition metals missed by 0.4 eV per atom on average, and a compound carries its elements' errors in proportion.", "The states at the Fermi level are averaged over about 0.1 eV.", "A label such as Si1 counts that element's sites, in the structure's order.", "The formation energy is relative to bcc Ba, fcc Sr (ferromagnetic in r²SCAN, unlike the real metal; the moments lower that metal by about 8 meV per Sr atom), fcc Au and diamond Si."], "structure": {"cell": {"a": 8.434, "b": 9.691, "c": 14.666}, "sites": [["Ba", "8f", 0.25, 0.25, 0.25], ["Sr", "8h", 0, 0.2466, 0], ["Au", "8i", 0, 0, 0.3368], ["Si", "8i", 0, 0, 0.1618], ["Si", "16n", 0.2449, 0, 0.0803]], "relaxed_in": "r²SCAN", "before_relaxation": {"source": "a calculated one from the Open Quantum Materials Database", "space_group": "Fmmm", "cell": {"a": 8.487, "b": 9.697, "c": 14.753}, "sites": [["Ba", "8f", 0.25, 0.25, 0.25], ["Sr", "8h", 0, 0.2461, 0], ["Au", "8i", 0, 0, 0.3363], ["Si", "8i", 0, 0, 0.1608], ["Si", "16n", 0.2447, 0, 0.08]]}}, "values": {"formation_energy_eV_per_atom": -0.658, "energy_above_hull_meV_per_atom": 18, "cohesive_energy_eV_per_atom": 4.2, "band_gap_eV": 0.0, "states_at_fermi_level_per_eV_per_atom": 0.16, "unenhanced_sommerfeld_coefficient_mJ_per_K2_per_mol_of_atoms": 0.39, "density_g_per_cm3": 5.61, "volume_Å3_per_atom": 24.97, "magnetic_order": "none", "formation_energy_with_spin_orbit_eV_per_atom": -0.669, "band_gap_with_spin_orbit_eV": 0.0, "states_at_fermi_level_with_spin_orbit_per_eV_per_atom": 0.17, "dimensions_of_bonding": 3, "is_polar": false, "nearest_neighbours_Å": {"Si–Si": 2.35, "Au–Si": 2.47, "Sr–Si": 3.37, "Ba–Au": 3.45}, "neighbours": {"Ba": "4 Au at 3.45 Å, 8 Si (4 at 3.46 and 4 at 3.47 Å), 2 Ba at 4.22 Å and 4 Sr at 4.23 Å", "Sr": "10 Si (6 at 3.37 and 4 at 3.47 Å), 2 Au at 3.43 Å, 2 Sr at 4.22 Å and 4 Ba at 4.23 Å", "Au": "3 Si (2 at 2.47 and 1 at 2.57 Å), 2 Sr at 3.43 Å and 4 Ba at 3.45 Å", "Si1": "2 Si at 2.39 Å, 1 Au at 2.57 Å, 2 Sr at 3.37 Å and 4 Ba at 3.46 Å", "Si2": "2 Si at 2.35 and 2.39 Å, 1 Au at 2.47 Å, 4 Sr (2 at 3.37 and 2 at 3.47 Å) and 2 Ba at 3.47 Å"}, "lowest_mixture_of_other_formulas": [{"formula": "Ba2AuSi3", "space_group": "Fddd", "share_of_atoms": 0.5, "formation_energy_eV_per_atom": -0.658, "structure_is_by_analogy": true}, {"formula": "Sr2AuSi3", "space_group": "Fmmm", "share_of_atoms": 0.5, "formation_energy_eV_per_atom": -0.692, "structure_is_from": "OQMD"}], "energy_above_that_mixture_meV_per_atom": 18}, "notes_on_the_results": {"notes": ["Another structure of this formula, one from OQMD in space group Fmmm too but with its atoms arranged differently, lies 12 meV per atom below the crystal. That structure has a formation energy of −0.670 eV per atom and 25.0 Å³ per atom, and is listed with 12 atoms in its primitive cell. On its own mesh of k-points, that structure's gap is zero in r²SCAN.", "No moments survive from a start with parallel spins.", "It has no gap, as the valence and conduction bands overlap, by at least 0.58 eV.", "With spin–orbit coupling it has no gap, as the valence and conduction bands overlap by at least 0.50 eV. Without it there is none, as they overlap by at least 0.58 eV. The two overlaps come from different k-points, so a change in them needn't all be the coupling's."]}, "run_times": {"relaxation_and_ground_state": ["The learned potential PET-MAD, first guess at the structure, which DFT may not use (12 atoms): 14 s on 4 vCPUs (AMD EPYC).", "Our DFT code, r²SCAN single point, 3 runs (12 atoms): from 11 s (128 k-points, light settings) to 18 s (128 k-points, spin-polarised, light settings) on 4 vCPUs (AMD EPYC), summing to 43 s.", "Our DFT code, r²SCAN single point (12 atoms, 288 k-points): 10 s on 16 vCPUs (AMD EPYC).", "Our DFT code, r²SCAN relaxation (12 atoms, 147 k-points, 4 steps): 11 s on 16 vCPUs (AMD EPYC).", "Our DFT code, r²SCAN single point with band energies, 2 runs (12 atoms, 144 k-points): 11 s (bands at 137 k-points) and 22 s (bands at 418 k-points) on 16 vCPUs (AMD EPYC).", "Our DFT code, r²SCAN single point with band energies, 2 runs (12 atoms, 144 k-points): 16 s (bands at 16 k-points) and 18 s (bands at 8 k-points) on 4 vCPUs (AMD EPYC).", "Our DFT code, r²SCAN single point with density of states (12 atoms, 75 k-points, 600-point k-mesh for the density of states): 7 s on 16 vCPUs (AMD EPYC).", "Our DFT code, r²SCAN+SOC single point with density of states (12 atoms, 75 k-points, 600-point k-mesh for the density of states): 30 s on 16 vCPUs (AMD EPYC).", "Our DFT code, r²SCAN+SOC single point with band energies (12 atoms, 75 k-points, bands at 13 k-points): 15 s on 16 vCPUs (AMD EPYC).", "Together these used 34 vCPU-minutes."]}}